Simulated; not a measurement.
{"series": "Ions by the loss of X from SiO(OH)X, in the gas", "what_changes": "the ligand X", "about": "These values are gathered from the members' own records, and the series may have further members that aren't given here. A pair of members is compared in the methods that have both. The methods disagree on it if two put it in opposite orders, each by more than any stated margin, and it's otherwise too close to tell if one is within that margin. Signs are counted likewise. A percentage is null where the mean size is within the margin. Agreement between methods doesn't show that they're right.", "quantities": [{"quantity": "the threshold at 0 K of dissociative attachment, with the electron on what is lost, in eV", "methods_and_checks": ["A threshold is the least energy that an electron has to bring for the parts at rest, with no barrier or resonance calculated, and a negative one means that the step gives out energy. Single points in PySCF, in a triple-zeta basis with diffuse functions (quadruple zeta for CCSD(T)), on ωB97X-D3(BJ) structures, with a shared spin–orbit shift and, unless the value is vertical, zero-point energy. A member may never have been made. Each ion has the lowest form that any start reached. Other isomers weren't searched for, and may lie lower. Thresholds of attachment aren't checked against measurements."], "members": [{"member": "e⁻ + Si(O)H(OH) → SiO(OH) + H⁻ (X = H)", "ωB97M-V": 2.99, "PBE0-D3(BJ)": 2.98, "r²SCAN-D4": 2.87, "B2GP-PLYP-D3(BJ)": 3.16, "CCSD(T)": 3.04}, {"member": "e⁻ + SiOF(OH) → SiO(OH) + F⁻ (X = F)", "ωB97M-V": 2.97, "PBE0-D3(BJ)": 2.87, "r²SCAN-D4": 2.88, "B2GP-PLYP-D3(BJ)": 2.91, "CCSD(T)": 3.01}, {"member": "e⁻ + SiOCl(OH) → SiO(OH) + Cl⁻ (X = Cl)", "ωB97M-V": 0.94, "PBE0-D3(BJ)": 0.9, "r²SCAN-D4": 0.84, "B2GP-PLYP-D3(BJ)": 0.92, "CCSD(T)": 0.97}], "agreement": {"margin": 0.05, "all methods": {"on_each_member's_sign": {"agree": 3, "disagree": 0}, "on_each_pair's_order": {"agree": 2, "disagree": 0, "too_close_to_tell": 1}}, "PBE0-D3(BJ) against ωB97M-V": {"on_each_member's_sign": {"agree": 3, "disagree": 0}, "on_each_pair's_order": {"agree": 2, "disagree": 0, "too_close_to_tell": 1}, "mean_difference": -0.05, "mean_absolute_difference_as_percent_of_the_mean_size": 2.2, "mean_absolute_difference_in_changes_between_members_as_percent_of_their_mean_size": 4.4}, "r²SCAN-D4 against ωB97M-V": {"on_each_member's_sign": {"agree": 3, "disagree": 0}, "on_each_pair's_order": {"agree": 2, "disagree": 0, "too_close_to_tell": 1}, "mean_difference": -0.103, "mean_absolute_difference_as_percent_of_the_mean_size": 4.5, "mean_absolute_difference_in_changes_between_members_as_percent_of_their_mean_size": 1.5}, "B2GP-PLYP-D3(BJ) against ωB97M-V": {"on_each_member's_sign": {"agree": 3, "disagree": 0}, "on_each_pair's_order": {"agree": 2, "disagree": 0, "too_close_to_tell": 1}, "mean_difference": 0.03, "mean_absolute_difference_as_percent_of_the_mean_size": 3.6, "mean_absolute_difference_in_changes_between_members_as_percent_of_their_mean_size": 11.2}, "CCSD(T) against ωB97M-V": {"on_each_member's_sign": {"agree": 3, "disagree": 0}, "on_each_pair's_order": {"agree": 2, "disagree": 0, "too_close_to_tell": 1}, "mean_difference": 0.04, "mean_absolute_difference_as_percent_of_the_mean_size": 1.7, "mean_absolute_difference_in_changes_between_members_as_percent_of_their_mean_size": 1.0}}}, {"quantity": "the threshold at 0 K of dissociative ionisation, in eV", "methods_and_checks": ["A threshold is the least energy that an electron has to bring for the parts at rest, with no barrier or resonance calculated, and a negative one means that the step gives out energy. Single points in PySCF, in a triple-zeta basis with diffuse functions (quadruple zeta for CCSD(T)), on ωB97X-D3(BJ) structures, with a shared spin–orbit shift and, unless the value is vertical, zero-point energy. A member may never have been made. Each ion has the lowest form that any start reached. Other isomers weren't searched for, and may lie lower. The check that follows covers only the members that are marked as within it. On 16 measured thresholds of dissociative ionisation (of halomethanes, three hydrides and three carbonyls), ωB97M-V is off by a mean of 0.25 eV (2.1%), which passes the limit of 3% that was set beforehand, as do its trends."], "members": [{"member": "e⁻ + Si(O)H(OH) → SiO(OH)⁺ + H + 2 e⁻ (X = H)", "ωB97M-V": 12.85, "PBE0-D3(BJ)": 12.84, "r²SCAN-D4": 12.83, "B2GP-PLYP-D3(BJ)": 12.76, "CCSD(T)": 12.85}, {"member": "e⁻ + SiOF(OH) → SiO(OH)⁺ + F + 2 e⁻ (X = F)", "ωB97M-V": 15.4, "PBE0-D3(BJ)": 15.36, "r²SCAN-D4": 15.44, "B2GP-PLYP-D3(BJ)": 15.34, "CCSD(T)": 15.44}, {"member": "e⁻ + SiOCl(OH) → SiO(OH)⁺ + Cl + 2 e⁻ (X = Cl)", "ωB97M-V": 13.62, "PBE0-D3(BJ)": 13.69, "r²SCAN-D4": 13.69, "B2GP-PLYP-D3(BJ)": 13.51, "CCSD(T)": 13.58}], "agreement": {"margin": 0.05, "all methods": {"on_each_member's_sign": {"agree": 3, "disagree": 0}, "on_each_pair's_order": {"agree": 3, "disagree": 0}}, "PBE0-D3(BJ) against ωB97M-V": {"on_each_member's_sign": {"agree": 3, "disagree": 0}, "on_each_pair's_order": {"agree": 3, "disagree": 0}, "mean_difference": 0.00667, "mean_absolute_difference_as_percent_of_the_mean_size": 0.3, "mean_absolute_difference_in_changes_between_members_as_percent_of_their_mean_size": 4.3}, "r²SCAN-D4 against ωB97M-V": {"on_each_member's_sign": {"agree": 3, "disagree": 0}, "on_each_pair's_order": {"agree": 3, "disagree": 0}, "mean_difference": 0.03, "mean_absolute_difference_as_percent_of_the_mean_size": 0.3, "mean_absolute_difference_in_changes_between_members_as_percent_of_their_mean_size": 3.5}, "B2GP-PLYP-D3(BJ) against ωB97M-V": {"on_each_member's_sign": {"agree": 3, "disagree": 0}, "on_each_pair's_order": {"agree": 3, "disagree": 0}, "mean_difference": -0.0867, "mean_absolute_difference_as_percent_of_the_mean_size": 0.6, "mean_absolute_difference_in_changes_between_members_as_percent_of_their_mean_size": 2.0}, "CCSD(T) against ωB97M-V": {"on_each_member's_sign": {"agree": 3, "disagree": 0}, "on_each_pair's_order": {"agree": 3, "disagree": 0}, "mean_difference": 0.0, "mean_absolute_difference_as_percent_of_the_mean_size": 0.2, "mean_absolute_difference_in_changes_between_members_as_percent_of_their_mean_size": 3.1}}}, {"quantity": "the threshold at 0 K of dissociative attachment, with the electron on what remains, in eV", "methods_and_checks": ["A threshold is the least energy that an electron has to bring for the parts at rest, with no barrier or resonance calculated, and a negative one means that the step gives out energy. Single points in PySCF, in a triple-zeta basis with diffuse functions (quadruple zeta for CCSD(T)), on ωB97X-D3(BJ) structures, with a shared spin–orbit shift and, unless the value is vertical, zero-point energy. A member may never have been made. Each ion has the lowest form that any start reached. Other isomers weren't searched for, and may lie lower. Thresholds of attachment aren't checked against measurements."], "members": [{"member": "e⁻ + Si(O)H(OH) → SiO(OH)⁻ + H (X = H)", "ωB97M-V": 1.13, "PBE0-D3(BJ)": 1.14, "r²SCAN-D4": 1.23, "B2GP-PLYP-D3(BJ)": 1.19, "CCSD(T)": 1.16}, {"member": "e⁻ + SiOF(OH) → SiO(OH)⁻ + F (X = F)", "ωB97M-V": 3.69, "PBE0-D3(BJ)": 3.67, "r²SCAN-D4": 3.84, "B2GP-PLYP-D3(BJ)": 3.77, "CCSD(T)": 3.76}, {"member": "e⁻ + SiOCl(OH) → SiO(OH)⁻ + Cl (X = Cl)", "ωB97M-V": 1.91, "PBE0-D3(BJ)": 1.99, "r²SCAN-D4": 2.09, "B2GP-PLYP-D3(BJ)": 1.94, "CCSD(T)": 1.89}], "agreement": {"margin": 0.05, "all methods": {"on_each_member's_sign": {"agree": 3, "disagree": 0}, "on_each_pair's_order": {"agree": 3, "disagree": 0}}, "PBE0-D3(BJ) against ωB97M-V": {"on_each_member's_sign": {"agree": 3, "disagree": 0}, "on_each_pair's_order": {"agree": 3, "disagree": 0}, "mean_difference": 0.0233, "mean_absolute_difference_as_percent_of_the_mean_size": 1.6, "mean_absolute_difference_in_changes_between_members_as_percent_of_their_mean_size": 3.9}, "r²SCAN-D4 against ωB97M-V": {"on_each_member's_sign": {"agree": 3, "disagree": 0}, "on_each_pair's_order": {"agree": 3, "disagree": 0}, "mean_difference": 0.143, "mean_absolute_difference_as_percent_of_the_mean_size": 6.4, "mean_absolute_difference_in_changes_between_members_as_percent_of_their_mean_size": 3.1}, "B2GP-PLYP-D3(BJ) against ωB97M-V": {"on_each_member's_sign": {"agree": 3, "disagree": 0}, "on_each_pair's_order": {"agree": 3, "disagree": 0}, "mean_difference": 0.0567, "mean_absolute_difference_as_percent_of_the_mean_size": 2.5, "mean_absolute_difference_in_changes_between_members_as_percent_of_their_mean_size": 2.0}, "CCSD(T) against ωB97M-V": {"on_each_member's_sign": {"agree": 3, "disagree": 0}, "on_each_pair's_order": {"agree": 3, "disagree": 0}, "mean_difference": 0.0267, "mean_absolute_difference_as_percent_of_the_mean_size": 1.8, "mean_absolute_difference_in_changes_between_members_as_percent_of_their_mean_size": 3.5}}}]}